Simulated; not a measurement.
{"formula": "FeSbSe", "space_group": "P2_1/c", "property": "Seebeck coefficient against doping and temperature", "of": {"carriers": "holes"}, "method": {"name": "Boltzmann equation at a constant relaxation time, on HSE06's bands with spin–orbit coupling, as our own script fitted them to its levels and r²SCAN's", "program": "The DFT code and BoltzTraP2 26.3.1", "known_error": "In our tests on 16 doped crystals with gaps under 1 eV in r²SCAN, it missed 66 measured coefficients by 20 μV/K in the median, and nine in ten by under 70."}, "notes": ["BoltzTraP2 interpolated the bands from 591 k-points that symmetry leaves distinct, and misses further points near the edges by about 2 meV.", "Each mass is that of one parabolic band with as many holes and the same conductivity or Seebeck coefficient. Those are of the holes alone, and count the undoped crystal's own among them.", "The values without an axis are for grains of all orientations side by side. In so low a symmetry the axes are the conductivity's principal ones, which are found anew at each doping and temperature.", "While one sign of carrier conducts, the coefficient depends on how the relaxation time changes with energy, and not on its length. The second set of values has scattering in proportion to the density of states, which in doped crystals missed measurements by more, nearly always falling short, and sometimes had the wrong sign.", "The highest power factor is sought among the dopings of 10¹⁷ to 10²¹ per cm³ that give the coefficient the carriers' own sign, and leave the Fermi level within 0.5 eV of the gap.", "Doping only moves the Fermi level in the static crystal's bands, which is crude at 10²¹ per cm³. Phonon drag and polarons are left out, and whether the crystal can be so doped or so heated isn't calculated."], "caution": "Some of these results are doubtful; see the notes after them.", "values": {"seebeck_coefficient_microvolt_per_K": null}, "structure": {"cell": {"a": 6.205, "b": 6.099, "c": 6.211, "beta": 113.35}, "sites": [["Fe", "4e", 0.2096, 0.0089, 0.202], ["Sb", "4e", 0.3569, 0.638, 0.1248], ["Se", "4e", 0.1461, 0.1376, 0.8278]], "relaxed_in": "r²SCAN", "starting_structure": "a calculated one from the Materials Project"}, "ground_state": {"method": "r²SCAN", "program": "dft", "energy_above_hull_meV_per_atom": 137, "magnetic_order": "none"}, "notes_on_the_results": {"notes": ["The fit to HSE06's levels misses by more than our check allows. So the figures are only a guide, and aren't counted as this crystal's values.", "The bands are r²SCAN's, corrected by a fit to HSE06's own levels at 63 k-points. Near the edges the fit misses a point that is left out of it by about 61 meV, on average.", "The bands have a gap of 1.13 eV, against a gap of 0.72 eV in r²SCAN with spin–orbit coupling.", "Within 0.3 eV of their top, the valence bands have maxima at a point near k = (0.4, 0, −0.33) (2 valleys), at a point near k = (0.43, 0.43, −0.56) (2 valleys, 0.03 eV lower), at the zone-boundary point k = (0.5, 0.5, −0.5) (one valley, 0.03 eV lower), at the zone-boundary point k = (0.5, 0.5, −0.5) (one valley, 0.09 eV lower) and further off at other points. Here k is in the reciprocal axes of the conventional cell. Near the valence band's top the fit misses one of HSE06's own levels by 153 meV, so a valley there may be only the fit's, and the holes' masses and coefficients may be well off. Valleys with a barrier of under 15 meV between them count as one.", "The undoped crystal's own electrons and holes change the coefficient by 10 μV/K or more up to 10¹⁸ per cm³ at 900 K, and the second set's often at heavier doping and lower temperature too. Those values hang on the gap, and on giving electrons and holes the same relaxation time.", "The undoped values hang on the gap, and the coefficient above all on the assumption that electrons and holes have the same relaxation time. At 600 K they hold only for a perfect crystal, since a real one's defects can outnumber so few carriers. At 600 K the coefficient can be tens of μV/K off, since the sums count no state over 18 kT from the Fermi level. At 300 K the gap is too wide for the sums to give them.", "The remaining notes are on the crystal's structure and ground state.", "Without spin–orbit coupling, a narrow gap in r²SCAN of a compound of Sb, Te, Hg or Tl can be too wide as well as too narrow."]}, "run_times": {"this_property": ["r²SCAN+SOC single point with band energies, 12 runs (12 atoms, 96 k-points): from 20 s (bands at 9 k-points) to 69 s (bands at 80 k-points) on 16 vCPUs (AMD EPYC), summing to 7.6 min.", "Gaussian-process model of a hybrid's correction to the bands, 5 runs: 2 to 4 s each on 4 vCPUs (AMD EPYC), summing to 17 s.", "HSE06+SOC single point with band energies, 5 runs (12 atoms, 20 k-points, light settings): from 96 s (bands at 9 k-points) to 2.3 min (bands at 12 k-points) on 32 vCPUs (AMD EPYC), summing to 9.3 min.", "BoltzTraP2, band interpolation and Boltzmann transport (12 atoms, 14 bands, 591 irreducible k-points): 22 s on 4 vCPUs (AMD EPYC).", "BoltzTraP2, band interpolation and search for valleys (12 atoms, 14 bands, 591 irreducible k-points): 16 s on 4 vCPUs (AMD EPYC).", "Together these used 7.0 vCPU-hours."]}}